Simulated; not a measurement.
{"material": "Hf0.5Zr0.5O2 with La on 12.5% of the cation sites and compensating vacancies on 3.12% of the O sites, as a (111) film at 0% biaxial strain", "series": ["Hf0.5Zr0.5O2 with 2n La on cation sites and n anion vacancies, in a cell of 32 formula units, as a (111) film at 0% strain: the number n changes", "Hf0.5Zr0.5O2 with 4 X on cation sites and 2 anion vacancies, in a cell of 32 formula units, as a (111) film at 0% strain: the element X changes", "Fluorite oxides with 4 La on cation sites and 2 anion vacancies, in a cell of 32 formula units, as a (111) film at 0% strain: the host changes", "Hf0.5Zr0.5O2 with 4 La on cation sites and 2 anion vacancies, in a cell of 32 formula units, as a (111) film: the strain changes"], "method": "Plane-wave PAW DFT in our DFT code, with static nuclei, in a neutral periodic cell of 32 formula units, Hf14Zr14La4O62. Structures were searched with the learned potential PET-MAD, which also proposed the steps, and relaxed on r²SCAN+rVV10's forces at the k-point (¼, ¼, ¼). Values in r²SCAN, PBEsol and LDA are each relaxed again in that functional, on its own lattice, and HSE06's are single points on the r²SCAN+rVV10 structures. Energies, gaps and charges are taken on four k-points that include Γ, after a search for lower electronic states, which also tries spin in the main method, and in the others if the gap is narrow. A gap is between the last filled and the first empty level there, a defect's included. The smooth cutoff is centred at 570 eV, or 510 eV in HSE06. The film is a bulk cell with no surfaces, whose plane is held at this strain from the same composition's stress-free polar phase (positive is tensile). It can stretch and shear out of that plane. The polar phase's long axis is a, its polar and spacer layers alternate along b, and its polar axis is c. Space groups are those of the pure oxides. Each phase was tested for a plateau by relaxing its atoms further, towards 0.001 eV/Å, and then its cell if they moved, and any fall of over 0.5 meV per formula unit was kept. The cations are in one fixed quasi-random arrangement. Coordinations are Hoppe's effective ones, with their weighted bond lengths. PET-MAD tried each compensating vacancy or guest anion on each site in turn, separately in each stress-free phase. With several such vacancies that reaches only a few of their arrangements, so a phase's lowest one may lie several to tens of meV per formula unit under the one that is given. The search for the tetragonal phase leans against forms in which Hf and Zr lose their eighth bond, and of two searches for a sevenfold phase, one that keeps it whole is preferred to one that half collapses. Each rival phase is clamped to the same plane, in the lowest of the orientations that fit it best. The polar phase has the film's named orientation, and is listed again in its own lowest one, which is the fair match for its rivals. Lattices are in the first one's axes. The orientations that are tried follow the pure phase's shape and symmetry, so with dopants or vacancies an untried one can lie lower. Only a second search, over more orientations, found the monoclinic phase. The first search's cell distorted past our own limits for counting it as that phase, and ended 64.6 meV per formula unit lower in r²SCAN+rVV10. The other methods keep the main one's orientations, which needn't be their lowest, as the functionals differ in how far they favour a denser one. A phase that wasn't found may last in an orientation that fits less well. Two cells' levels are lined up by the mean electrostatic potential at their O atoms. There is no vibrational, surface or interface energy.", "known_errors": ["The checks against measurements give mean differences, for r²SCAN+rVV10 unless another method is named. Our marks were set beforehand. A value's is in brackets, and changes between compositions or stresses have to be within 50% of their size, with 80% going the right way.", "The polar phase's lattice constants, against measured ones of HfO2 with Ce, Y or Zr and of ZrO2: 0.6% off on 16 values (mark 1%). This met our marks.", "The HSE06 gap, against a film of Hf0.5Zr0.5O2: 6% too high on 1 value (mark 10%). This met our marks.", "The tetragonal phase's energy over the monoclinic's at 0 K, against the heats of that change in hot HfO2 and ZrO2: 28% too high on 2 values (mark 30%); the change is 98% off. This missed our marks.", "Whether the dopants with which one lab found a high remanent polarisation (Y, La, Sr, Ba, Nd, Sm and Er) favour polar over monoclinic HfO2, at 6.25%, more than those with a low one (Al, Ga, In, Mg, Co and Ni): 42 of 42 pairs go the right way. This met our marks. The order within either group wasn't tested.", "Which way HfO2's phases move with more Y, Sr, Ba, Mg or Ce, against experiment: 5 of 6 go the right way. This met our marks. The wrong one is Mg's.", "Other dopants weren't checked, nor the effects of vacancies or strain.", "VASP's r²SCAN+rVV10 differs by 6% on 23 energies (of 36 meV per formula unit on average).", "In undoped crystals, on 33 energies (of 47 meV per formula unit on average), the differences from the RPA are 6% for r²SCAN+rVV10, 33% for r²SCAN, 13% for PBEsol, 35% for LDA and 50% for HSE06.", "A doped cell's stress-free phases are searched twice, the second time harder. So a lower form may remain.", "Another quasi-random arrangement of the dopants changed 84 energies between phases by 24% on average, and 28 meV per formula unit at most."], "doubts": ["Some of these results are doubtful; see the notes after them."], "energy_over_the_polar_phase_meV_per_formula_unit": {"monoclinic (P2₁/c)": {"r²SCAN+rVV10": 79.5, "r²SCAN": 76.6, "PBEsol": 73.1, "LDA": 79.7, "HSE06": 85.6, "methods_agree_on_the_sign": "yes"}, "antipolar orthorhombic (Pbca)": {"r²SCAN+rVV10": -1.5, "r²SCAN": 1.3, "PBEsol": 0.6, "LDA": -1.1, "HSE06": 4.3, "methods_agree_on_the_sign": "too close to tell"}, "tetragonal (P4₂/nmc)": {"r²SCAN+rVV10": -29.9, "r²SCAN": -25.7, "PBEsol": -30.4, "LDA": -43.7, "HSE06": -28.6, "methods_agree_on_the_sign": "yes"}, "best-oriented polar": {"r²SCAN+rVV10": 0.0, "r²SCAN": 0.0, "PBEsol": 0.0, "LDA": 0.0, "HSE06": 0.0, "methods_agree_on_the_sign": "too close to tell"}}, "lowest_of_these": {"r²SCAN+rVV10": "tetragonal", "r²SCAN": "tetragonal", "PBEsol": "tetragonal", "LDA": "tetragonal", "HSE06": "tetragonal"}, "changes": {"from": "Hf0.5Zr0.5O2 with La on 12.5% of the cation sites and compensating vacancies on 3.12% of the O sites, stress-free", "the monoclinic (P2₁/c) phase's energy over that of the polar phase in the film's named orientation, in meV per formula unit": {"r²SCAN+rVV10": 79.8, "r²SCAN": 92.5, "PBEsol": 88.7, "LDA": 81.0, "HSE06": 113.1, "methods_agree_on_the_sign": "yes"}, "the antipolar orthorhombic (Pbca) phase's energy over that of the polar phase in the film's named orientation, in meV per formula unit": {"r²SCAN+rVV10": 0.4, "r²SCAN": 0.2, "PBEsol": 0.4, "LDA": 0.8, "HSE06": 0.2, "methods_agree_on_the_sign": "too close to tell"}, "the tetragonal (P4₂/nmc) phase's energy over that of the polar phase in the film's named orientation, in meV per formula unit": {"r²SCAN+rVV10": -0.2, "r²SCAN": -0.5, "PBEsol": -0.2, "LDA": -1.7, "HSE06": -1.1, "methods_agree_on_the_sign": "too close to tell", "note": "In the other case the tetragonal cell has lost many of its eighth bonds."}, "the polar phase's gap, in eV": {"r²SCAN+rVV10": -0.01, "r²SCAN": -0.02, "PBEsol": -0.02, "LDA": -0.02, "HSE06": -0.01, "methods_agree_on_the_sign": "too close to tell"}, "the polar phase's last filled and first empty levels, in eV": {"HSE06": [0.01, 0.01]}}, "phases": {"polar orthorhombic (Pca2₁)": {"search": "PET-MAD relaxed 17 starts, of which 17 kept this phase, and r²SCAN+rVV10 refined 1.", "r²SCAN+rVV10": {"a_b_c_A": [5.274, 5.125, 5.171], "angles_deg": [89.7, 90.0, 90.0], "volume_per_cation_site_A3": 34.94, "by_element": {"La": {"coordination": 7.2, "bond_A": 2.432, "bader_charge_e": 2.15}, "Hf": {"coordination": 6.6, "bond_A": 2.133, "bader_charge_e": 2.73}, "Zr": {"coordination": 6.2, "bond_A": 2.132, "bader_charge_e": 2.67}, "O": {"coordination": 3.2, "bond_A": 2.145, "bader_charge_e": -1.36}}, "mean_anion_shifts_from_fluorite_A": {"tetragonal_along_a": 0.31, "polar_along_c": 0.221, "antipolar_along_c": 0.22}, "mean_stress_in_the_plane_GPa": 0.7, "rms_shift_from_the_pure_phase_A": 0.3}, "r²SCAN": {"a_b_c_A": [5.295, 5.14, 5.182], "angles_deg": [89.7, 90.0, 90.0]}, "PBEsol": {"a_b_c_A": [5.265, 5.121, 5.161], "angles_deg": [89.7, 90.0, 90.0]}, "LDA": {"a_b_c_A": [5.212, 5.083, 5.125], "angles_deg": [89.7, 90.0, 90.0]}, "gap_eV": {"r²SCAN+rVV10": 4.24, "r²SCAN": 4.22, "PBEsol": 3.69, "LDA": 3.64, "HSE06": 5.35}, "lowest_sites_found": [{"what": "anion vacancy", "bonded_sites": ["Hf", "La", "Zr"], "nearest_dopant_A": 2.1, "nearest_vacancy_A": 6.0}, {"what": "anion vacancy", "bonded_sites": ["Hf", "Hf", "Hf", "Zr"], "nearest_dopant_A": 4.2, "nearest_vacancy_A": 6.0}]}, "monoclinic (P2₁/c)": {"search": "PET-MAD relaxed 14 starts, of which 4 kept this phase, and r²SCAN+rVV10 refined 4.", "r²SCAN+rVV10": {"a_b_c_A": [5.149, 5.315, 5.02], "angles_deg": [89.3, 93.2, 89.3], "volume_per_cation_site_A3": 34.28, "by_element": {"La": {"coordination": 6.6, "bond_A": 2.393, "bader_charge_e": 2.15}, "Hf": {"coordination": 6.4, "bond_A": 2.107, "bader_charge_e": 2.7}, "Zr": {"coordination": 6.4, "bond_A": 2.132, "bader_charge_e": 2.66}, "O": {"coordination": 3.2, "bond_A": 2.129, "bader_charge_e": -1.35}}, "mean_stress_in_the_plane_GPa": -6.9}, "r²SCAN": {"a_b_c_A": [5.175, 5.326, 5.032], "angles_deg": [89.3, 93.1, 89.3]}, "PBEsol": {"a_b_c_A": [5.14, 5.31, 5.008], "angles_deg": [89.3, 93.2, 89.3]}, "LDA": {"a_b_c_A": [5.084, 5.273, 4.969], "angles_deg": [89.2, 93.3, 89.3]}, "gap_eV": {"r²SCAN+rVV10": 4.15, "r²SCAN": 4.2, "PBEsol": 3.65, "LDA": 3.6, "HSE06": 5.25}, "last_filled_and_first_empty_levels'_shifts_from_the_polar_phase_eV": {"HSE06": [0.03, -0.08]}, "lowest_sites_found": [{"what": "anion vacancy", "bonded_sites": ["Hf", "La", "Zr"], "nearest_dopant_A": 2.1, "nearest_vacancy_A": 5.6}, {"what": "anion vacancy", "bonded_sites": ["Hf", "Hf", "Zr"], "nearest_dopant_A": 3.5, "nearest_vacancy_A": 5.6}]}, "antipolar orthorhombic (Pbca)": {"search": "PET-MAD relaxed 22 starts, of which 22 kept this phase, and r²SCAN+rVV10 refined 4.", "r²SCAN+rVV10": {"a_b_c_A": [5.289, 5.08, 5.17], "angles_deg": [90.2, 89.9, 90.3], "volume_per_cation_site_A3": 34.73, "by_element": {"La": {"coordination": 7.0, "bond_A": 2.425, "bader_charge_e": 2.15}, "Hf": {"coordination": 6.6, "bond_A": 2.131, "bader_charge_e": 2.72}, "Zr": {"coordination": 6.5, "bond_A": 2.142, "bader_charge_e": 2.67}, "O": {"coordination": 3.2, "bond_A": 2.148, "bader_charge_e": -1.36}}, "mean_stress_in_the_plane_GPa": 0.5}, "r²SCAN": {"a_b_c_A": [5.303, 5.095, 5.186], "angles_deg": [90.2, 89.9, 90.4]}, "PBEsol": {"a_b_c_A": [5.276, 5.076, 5.161], "angles_deg": [90.2, 89.9, 90.3]}, "LDA": {"a_b_c_A": [5.228, 5.039, 5.116], "angles_deg": [90.2, 89.9, 90.3]}, "gap_eV": {"r²SCAN+rVV10": 4.24, "r²SCAN": 4.24, "PBEsol": 3.75, "LDA": 3.72, "HSE06": 5.34}, "last_filled_and_first_empty_levels'_shifts_from_the_polar_phase_eV": {"HSE06": [-0.06, -0.07]}, "lowest_sites_found": [{"what": "anion vacancy", "bonded_sites": ["Hf", "La", "Zr"], "nearest_dopant_A": 2.0, "nearest_vacancy_A": 6.6}, {"what": "anion vacancy", "bonded_sites": ["Hf", "Hf", "La"], "nearest_dopant_A": 2.0, "nearest_vacancy_A": 6.6}]}, "tetragonal (P4₂/nmc)": {"search": "PET-MAD relaxed 19 starts, of which 19 kept this phase, and r²SCAN+rVV10 refined 4.", "r²SCAN+rVV10": {"a_b_c_A": [5.184, 5.166, 5.172], "angles_deg": [89.3, 91.0, 90.6], "volume_per_cation_site_A3": 34.61, "by_element": {"La": {"coordination": 7.6, "bond_A": 2.445, "bader_charge_e": 2.15}, "Hf": {"coordination": 6.7, "bond_A": 2.14, "bader_charge_e": 2.73}, "Zr": {"coordination": 6.6, "bond_A": 2.15, "bader_charge_e": 2.69}, "O": {"coordination": 3.3, "bond_A": 2.163, "bader_charge_e": -1.36}}, "mean_stress_in_the_plane_GPa": 0.7, "rms_shift_from_the_pure_phase_A": 0.34, "share_of_Hf_and_Zr_with_eight_bonds_of_those_that_vacancies_allow": 0.33}, "r²SCAN": {"a_b_c_A": [5.197, 5.181, 5.186], "angles_deg": [89.2, 91.1, 90.6]}, "PBEsol": {"a_b_c_A": [5.172, 5.159, 5.16], "angles_deg": [89.3, 91.1, 90.6]}, "LDA": {"a_b_c_A": [5.127, 5.128, 5.102], "angles_deg": [89.4, 91.2, 90.5]}, "gap_eV": {"r²SCAN+rVV10": 4.4, "r²SCAN": 4.42, "PBEsol": 3.92, "LDA": 3.86, "HSE06": 5.56}, "last_filled_and_first_empty_levels'_shifts_from_the_polar_phase_eV": {"HSE06": [-0.04, 0.16]}, "lowest_sites_found": [{"what": "anion vacancy", "bonded_sites": ["Zr", "Zr", "Zr", "Zr"], "nearest_dopant_A": 4.2, "nearest_vacancy_A": 6.3}, {"what": "anion vacancy", "bonded_sites": ["Hf", "Hf", "Zr", "Zr"], "nearest_dopant_A": 4.2, "nearest_vacancy_A": 6.3}]}, "best-oriented polar": {"search": "PET-MAD relaxed 22 starts, of which 22 kept this phase, and r²SCAN+rVV10 refined 4.", "r²SCAN+rVV10": {"a_b_c_A": [5.274, 5.125, 5.171], "angles_deg": [89.7, 90.0, 90.0], "volume_per_cation_site_A3": 34.94, "by_element": {"La": {"coordination": 7.2, "bond_A": 2.432, "bader_charge_e": 2.15}, "Hf": {"coordination": 6.6, "bond_A": 2.133, "bader_charge_e": 2.73}, "Zr": {"coordination": 6.2, "bond_A": 2.132, "bader_charge_e": 2.67}, "O": {"coordination": 3.2, "bond_A": 2.145, "bader_charge_e": -1.36}}, "mean_stress_in_the_plane_GPa": 0.7}, "r²SCAN": {"a_b_c_A": [5.295, 5.14, 5.182], "angles_deg": [89.7, 90.0, 90.0]}, "PBEsol": {"a_b_c_A": [5.265, 5.121, 5.161], "angles_deg": [89.7, 90.0, 90.0]}, "LDA": {"a_b_c_A": [5.212, 5.083, 5.125], "angles_deg": [89.7, 90.0, 90.0]}, "gap_eV": {"r²SCAN+rVV10": 4.24, "r²SCAN": 4.22, "PBEsol": 3.69, "LDA": 3.64, "HSE06": 5.36}, "last_filled_and_first_empty_levels'_shifts_from_the_polar_phase_eV": {"HSE06": [0.0, 0.0]}}, "non-polar orthorhombic (Pbcn)": {"not_found": "It wasn't found without stress, so it wasn't tried as a film."}}, "r²SCAN+rVV10_structure_of_the_polar_phase": {"cell_A": [[10.547, 0.026, 0.022], [-0.028, 10.249, 0.022], [-0.028, 0.026, 10.342]], "fractional_positions": {"La": "0.0091 0.0017 0.0096; 0.2439 0.4937 0.2442; 0.4982 0.4850 0.5042; 0.5050 0.7684 0.7483", "Hf": "0.0063 0.0117 0.4946; 0.9798 0.2479 0.7464; 0.0152 0.5109 0.5027; 0.9857 0.7402 0.2535; 0.2586 0.2385 0.4965; 0.2622 0.7466 0.4972; 0.5119 0.2406 0.2573; 0.4787 0.2256 0.7545; 0.5115 0.5113 0.9870; 0.4841 0.7434 0.2488; 0.7558 0.9919 0.7718; 0.7602 0.2481 0.9985; 0.7615 0.2511 0.5011; 0.7640 0.7403 0.9986", "Zr": "0.9762 0.2501 0.2543; 0.0145 0.5117 0.0030; 0.9874 0.7433 0.7456; 0.2325 0.0110 0.2589; 0.2239 0.0093 0.7389; 0.2608 0.2350 0.9844; 0.2407 0.5190 0.7423; 0.2668 0.7430 0.9969; 0.5122 0.0132 0.0100; 0.5037 0.0053 0.4942; 0.7392 0.0024 0.2570; 0.7311 0.5155 0.2442; 0.7578 0.5098 0.7612; 0.7613 0.7344 0.4944", "O": "0.1481 0.1597 0.1337; 0.1102 0.1512 0.3765; 0.1198 0.1498 0.6197; 0.1227 0.1614 0.8654; 0.0459 0.4148 0.1816; 0.1671 0.4055 0.4509; 0.0746 0.4133 0.6910; 0.1913 0.4170 0.9722; 0.1220 0.6669 0.1181; 0.1081 0.6479 0.3805; 0.1335 0.6507 0.6231; 0.1161 0.6377 0.8693; 0.0683 0.9140 0.2116; 0.1783 0.9200 0.4386; 0.0513 0.9156 0.6697; 0.1782 0.8935 0.8999; 0.3938 0.1492 0.1215; 0.3684 0.1043 0.3743; 0.3719 0.1173 0.6198; 0.3642 0.0965 0.8704; 0.3841 0.3422 0.3643; 0.3393 0.3577 0.6556; 0.4217 0.3469 0.9045; 0.3932 0.6212 0.1144; 0.3610 0.6297 0.3691; 0.3680 0.6209 0.6252; 0.3676 0.6081 0.8745; 0.3183 0.8567 0.1757; 0.4315 0.8436 0.4258; 0.3191 0.8656 0.6567; 0.4255 0.8520 0.9446; 0.6435 0.1405 0.1326; 0.6164 0.1339 0.3915; 0.6150 0.1437 0.8819; 0.5409 0.4033 0.1514; 0.6618 0.3752 0.3758; 0.5988 0.2860 0.6182; 0.6694 0.3994 0.9054; 0.6324 0.6448 0.1229; 0.6183 0.6462 0.3687; 0.6500 0.6057 0.6272; 0.6310 0.6364 0.8816; 0.5679 0.9140 0.1839; 0.6755 0.8996 0.4249; 0.5857 0.9933 0.6736; 0.6637 0.9005 0.9254; 0.8778 0.1282 0.1359; 0.8615 0.1113 0.3808; 0.8656 0.1082 0.6267; 0.8610 0.1273 0.8734; 0.8069 0.3601 0.1560; 0.9160 0.3512 0.4246; 0.8290 0.3544 0.6626; 0.9246 0.3573 0.9136; 0.8806 0.6179 0.1230; 0.8637 0.6034 0.3726; 0.8944 0.6121 0.6263; 0.8738 0.6147 0.8785; 0.8272 0.8559 0.1575; 0.9216 0.8452 0.4231; 0.7931 0.8303 0.6690; 0.8944 0.8570 0.8872"}}, "notes_on_the_results": {"doubts": ["The cell that is listed as the monoclinic phase is strongly distorted, and lies 26% of the way to the antipolar phase.", "The cell that is listed as tetragonal is so only on average. It has distorted with the cell's own period, and only 33% of the Hf and Zr that could have eight bonds keep them. An undistorted tetragonal phase would lie higher."]}, "run_times": ["one phase's search with PET-MAD, and its r²SCAN+rVV10 relaxations in our DFT code, 3 runs (94 atoms): 1,320 to 1,995 s each on 4 vCPUs (AMD EPYC).", "one phase's search with PET-MAD, and its r²SCAN+rVV10 relaxations in our DFT code, 7 runs (94 atoms): 1,019 to 6,401 s each on 8 vCPUs (AMD EPYC, Intel Xeon).", "tighter r²SCAN+rVV10 relaxations of the phases in our DFT code, 6 runs (94 atoms): 80 to 232 s each on 8 vCPUs (AMD EPYC 9755, Intel Xeon).", "one phase's r²SCAN+rVV10 relaxations in our DFT code as a clamped film, with starts and steps from PET-MAD, 6 runs (94 atoms): 242 to 583 s each on 8 vCPUs (AMD EPYC, AMD EPYC 9755, Intel Xeon).", "r²SCAN+rVV10 single points in our DFT code, with a search for lower electronic states and Bader charges (94 atoms): 2,897 s on 8 vCPUs (Intel Xeon).", "the phases, bands and saddle relaxed again in r²SCAN, in our DFT code, with steps from PET-MAD, 2 runs (94 atoms): 109 to 1,042 s each on 8 vCPUs (AMD EPYC, AMD EPYC 9755).", "tighter r²SCAN relaxations of the phases in our DFT code, 2 runs (94 atoms): 77 to 340 s each on 8 vCPUs (AMD EPYC, AMD EPYC 9755).", "r²SCAN single points in our DFT code, with a search for lower electronic states (94 atoms): 1,061 s on 8 vCPUs (Intel Xeon).", "the phases, bands and saddle relaxed again in PBEsol, in our DFT code, with steps from PET-MAD, 2 runs (94 atoms): 105 to 1,071 s each on 8 vCPUs (AMD EPYC, AMD EPYC 9755).", "tighter PBEsol relaxations of the phases in our DFT code, 2 runs (94 atoms): 55 to 324 s each on 8 vCPUs (AMD EPYC 9755, Intel Xeon).", "PBEsol single points in our DFT code, with a search for lower electronic states (94 atoms): 202 s on 8 vCPUs (AMD EPYC).", "the phases, bands and saddle relaxed again in LDA, in our DFT code, with steps from PET-MAD, 2 runs (94 atoms): 162 to 2,448 s each on 8 vCPUs (AMD EPYC 9755, Intel Xeon).", "tighter LDA relaxations of the phases in our DFT code, 2 runs (94 atoms): 62 to 201 s each on 8 vCPUs (AMD EPYC 9755, Intel Xeon).", "LDA single points in our DFT code, with a search for lower electronic states (94 atoms): 293 s on 8 vCPUs (Intel Xeon).", "HSE06 single points in our DFT code, with a search for lower electronic states, 2 runs (94 atoms): 56 to 62 s each on one H100."]}